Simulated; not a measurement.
{"formula": "K2N3", "space_group": "Fdd2", "property": "orbital make-up of the electronic states", "method": {"name": "r²SCAN+rVV10, with Löwdin's projections of the states", "program": "our DFT code", "known_error": "In our tests on 61 crystals, our DFT code and VASP agreed within 0.05 eV on a centre and 1 point on a share nine times in ten, but another choice of orbitals often changes a share by 10 to 60% of itself, and typically moves a centre by 0.1 eV, or by 0.3 for an early metal's d and 0.7 for a metal's p."}, "notes": ["Our DFT code projects the states on free atoms' orbitals, made orthogonal by Löwdin's method, and our own script averages over energy, so counts and shares are approximate.", "A shell's centre is the mean energy of the middle 80% of its filled states, over all its element's atoms, and its marks are the means around their 10% and 90% points. Its count includes its share of the bonds, so a formally empty shell has one too.", "Energies are from the Fermi level, and states are counted down to −12 eV, or −17 for K 3p. A shell may have gaps between its marks, so its centre is a mean and needn't be a level. Weight in a distant band can pull a mark far out, and the centre too.", "Densities of states are of both spins, and are converged to about 5%, except beside narrow peaks and in dips. Those at the Fermi level are averaged over about 0.1 eV, so beside a steep edge they take in its tail.", "The empty d shell of K isn't projected on, though those of Ca, Sr and Ba are. So the other atoms' figures take in part of that weight, and can read up to about a fifth higher than they would beside one of those three.", "The remaining notes are on the crystal's structure and ground state.", "r²SCAN makes azides too stable beside N₂. So an azide can seem stable though the real one would release energy by giving off N₂."], "caution": "Some of these results are doubtful; see the notes after them.", "structure": {"cell": {"a": 10.37, "b": 30.532, "c": 4.209}, "sites": [["K", "16b", 0.0443, 0.19, 0], ["N", "8a", 0, 0, 0.2499], ["N", "16b", 0.1112, 0.4924, 0.7499]], "relaxed_in": "r²SCAN+rVV10", "starting_structure": "a calculated one from the Alexandria database"}, "values": {"filled_shells": {"K 3p": {"electrons_per_atom": 6.0, "centre_eV": -16.04, "lower_mark_eV": -16.1, "upper_mark_eV": -16.0}, "N 2p": {"electrons_per_atom": 3.3, "centre_eV": -7.5, "lower_mark_eV": -10.2, "upper_mark_eV": -3.9}}, "states_at_the_fermi_level_per_eV_per_atom": 0.19, "mean_states_per_eV_per_atom_in_ranges_from_the_fermi_level": {"−1.5 to 0 eV": 0.13, "−0.3 to 0 eV": 0.19, "0 to 0.3 eV": 0.2, "0 to 1.5 eV": 0.29}, "shares_at_the_fermi_level_percent": {"N 2p": 3, "the rest": 97}, "states_at_the_fermi_level_per_eV_per_atom_of_its_element": {"N 2p": 0.008}}, "ground_state": {"method": "r²SCAN+rVV10", "program": "our DFT code", "energy_above_hull_meV_per_atom": 115, "magnetic_order": "none"}, "notes_on_the_results": {"notes": ["What a shell has below the lowest energy that is counted, as in the 2s bands of N, O and F, is left out, so its count can be short. That limit may run through a band here, so the marks and centres of N 2p may depend on it.", "Within 1.5 eV of the Fermi level the density of states, per eV and atom and averaged over about 0.1 eV, is highest (0.49) at the upper end of that range. Unaveraged, it is under 0.002, as in a gap or a very light band, from about −3.69 to −1.24 eV.", "The rest of the states lies in shells that aren't named, such as most elements' outer s, or in no orbital, as between the atoms. At the Fermi level it is so large that the named shells are a poor description. Most metals' empty p shells aren't projected on, so their neighbours' counts and shares take in part of that weight."]}, "run_times": {"this_property": ["Our DFT code, r²SCAN+rVV10 single point with density of states (10 atoms, 9×9×9 k-mesh, 17×17×17 k-mesh for the density of states): 5.2 min on 16 vCPUs (Intel Xeon)."]}}